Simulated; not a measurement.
{"material": "amorphous Al₈₉Ba₁₁ oxynitride with 43% N", "nominal_atomic_percent": {"Al": 40.65, "Ba": 5.02, "N": 23.36, "O": 30.96}, "how_its_cells_were_made": "The learned potential PET-MAD-S 1.6 cooled 6 melts of about 102 atoms (starting temperature 3600 to 3900 K) at 80 to 85 K/ps, with its pressure corrected to DFT's, to 45% of their starting temperature, and then to 300 K in a few ps. VASP, in r²SCAN+rVV10 without spin, then relaxed each glass's atoms and volume at 0 K. Springs kept the hot anions from pairing. So fast a quench leaves more disorder than a real glass has, and the composition may really crystallise or unmix.", "cell": "Number 1 of 6. One cell's values scatter about the glass's.", "atoms_in_the_cell": {"Al": 42, "Ba": 5, "N": 24, "O": 32}, "structure": {"method": "A learned potential's quench, last relaxed in r²SCAN+rVV10 by our DFT code.", "cubic_cell_side_angstrom": 10.743, "positions_angstrom": {"Al": [[9.48, 6.7, 8.25], [10.23, 9.21, 9.17], [5.5, 4.3, 5.73], [5.69, 9.54, 4.85], [1.24, 8.57, 3.68], [3.5, 1.36, 10.04], [1.61, 9.47, 0.57], [3.45, 7.18, 1.45], [2.08, 1.63, 3.76], [2.93, 10.06, 5.72], [2.39, 9.82, 8.5], [1.93, 5.29, 2.48], [1.46, 7.0, 9.6], [3.66, 7.11, 4.73], [3.53, 5.78, 7.59], [10.47, 10.11, 6.16], [7.01, 1.46, 6.2], [6.72, 1.03, 0.27], [9.7, 7.49, 5.02], [9.1, 4.97, 4.62], [2.67, 1.78, 7.22], [1.32, 7.75, 6.76], [4.97, 1.95, 1.83], [4.53, 9.82, 10.65], [4.53, 1.62, 4.61], [10.27, 3.3, 2.36], [5.14, 3.21, 8.17], [8.22, 1.13, 9.0], [5.06, 8.3, 7.78], [7.93, 9.33, 7.21], [8.48, 3.67, 7.47], [7.24, 2.68, 3.53], [3.63, 9.94, 2.75], [5.98, 7.98, 2.07], [3.71, 4.11, 0.19], [5.25, 0.12, 7.67], [0.05, 1.49, 7.61], [4.75, 4.74, 3.14], [7.35, 9.05, 10.02], [9.71, 2.31, 4.79], [8.02, 3.1, 0.76], [6.61, 7.16, 4.9]], "Ba": [[9.23, 10.64, 2.1], [9.51, 6.73, 1.48], [6.62, 5.88, 9.89], [1.38, 4.47, 5.7], [0.33, 3.84, 9.89]], "N": [[1.17, 8.45, 8.49], [3.87, 9.07, 4.42], [5.22, 5.94, 4.78], [1.23, 9.2, 5.49], [5.53, 3.21, 4.2], [7.2, 0.29, 7.62], [3.81, 9.6, 7.31], [8.76, 3.7, 3.4], [9.39, 2.36, 8.35], [8.03, 10.67, 10.45], [8.56, 8.29, 8.71], [6.65, 3.26, 6.95], [2.69, 6.7, 6.21], [5.57, 0.48, 5.57], [2.76, 10.37, 10.2], [5.63, 9.23, 9.27], [4.4, 8.84, 1.47], [2.85, 1.32, 5.43], [3.75, 1.08, 2.96], [6.64, 8.51, 3.67], [4.95, 0.85, 0.32], [6.91, 1.92, 1.91], [4.22, 1.6, 8.27], [0.42, 2.23, 3.55]], "O": [[10.52, 6.46, 9.7], [8.19, 4.79, 0.68], [10.66, 9.48, 0.12], [5.03, 6.38, 2.09], [4.99, 6.62, 7.98], [2.35, 5.7, 8.88], [10.43, 6.97, 6.71], [7.23, 2.42, 9.99], [2.35, 7.07, 3.12], [1.6, 0.44, 7.72], [4.11, 4.17, 6.91], [2.06, 7.74, 0.39], [7.19, 8.02, 0.75], [9.65, 2.41, 0.99], [1.32, 2.84, 7.6], [2.88, 5.49, 0.97], [1.81, 9.73, 2.39], [2.99, 4.48, 3.58], [8.04, 1.58, 4.76], [8.17, 6.42, 5.09], [0.46, 4.69, 1.84], [10.26, 8.39, 3.5], [4.71, 3.69, 1.61], [9.05, 9.08, 5.82], [2.65, 2.75, 10.65], [10.5, 5.96, 4.27], [4.79, 4.19, 9.57], [9.47, 3.78, 5.92], [10.42, 1.09, 5.88], [6.36, 8.47, 6.38], [8.53, 5.27, 8.13], [9.99, 10.45, 7.92]]}}, "density": {"method": "The volume that VASP's r²SCAN+rVV10 gave after the learned potential's quench.", "known_error": "It was 4% from the measured density (root mean square) in 45 oxide glasses and dense films.", "g_per_cm3": 3.57}, "thermal_conductivity": {"method": "Calculated by the harmonic theory of Allen and Feldman, in r²SCAN+rVV10 without spin, by our plane-wave PAW DFT code. That relaxed the cell's atoms again at its volume, to 0.003 eV/Å, and found its force constants by perturbation theory, at 500 eV and Γ. They were interpolated to 4×4×4 wavevectors, with the long-ranged forces of the Born charges. A mode's diffusivity sums its couplings to the others by the heat flux, and we gave that sum's delta function a Gaussian's standard deviation of 1.5 meV, which is four spacings of the lower half of the modes. The modes have Bose–Einstein statistics, and the structure is frozen at every temperature. Anharmonicity, the long free paths of sound waves, any electrons' heat and a film's interfaces are left out.", "known_error": "It usually reads low, and it failed its check on films. For about 55 bulk oxide glasses at room temperature, it gave a median 0.8 of the measured value, and 0.65 to 1.1 for eight in ten. About a quarter of those were measured as diffusivities, which we multiplied by our own heat capacities. For 19 oxide and nitride films the median was 0.8 too, but that range was 0.5 to 1.6, and it predicted the changes between one laboratory's films no better than assuming none. In–Zn and In–Ga–Zn oxides read 0.45 to 0.75, and no oxide of Hf or Zr could be checked. Other temperatures are nearly unchecked, and the cold values can be much lower still, as Si₃N₄'s was at 100 K.", "at_300_k_w_per_m_k": 1.19, "along_x_y_and_z_at_300_k_w_per_m_k": [1.17, 1.2, 1.19], "by_temperature_w_per_m_k": {"100 K": 0.45, "150 K": 0.719, "200 K": 0.925, "250 K": 1.08, "300 K": 1.19, "400 K": 1.33, "500 K": 1.41, "600 K": 1.46}}, "dielectric_response": {"method": "Perturbation theory in r²SCAN+rVV10 by our DFT code, on a shifted 2×2×2 mesh, with the ions' part from the harmonic modes at Γ. One soft mode can dominate that part in a cell.", "known_error": "These weren't themselves checked against measurements. In 356 oxide cells both constants were a median 2% above those of a method in VASP, whose static constant erred by about 25% against measured oxides. That one was 1.6 to 1.8 times too high for five of nine films with much La or Zr, and only 0.4 to 0.6 of the four highest measured constants, those of Nb₂O₅, SrTa₂O₆, LaLuO₃ and a bismuth borate.", "electronic_dielectric_constant": 3.53, "static_dielectric_constant": 10.4, "mean_born_charges_e": {"Al": 2.59, "Ba": 2.72, "N": -2.36, "O": -2.06}}, "run_times": ["r²SCAN+rVV10 relaxation, perturbation theory with a field and Allen–Feldman sums in our DFT code (103 atoms): 431 s on 16 vCPUs (AMD EPYC)."]}